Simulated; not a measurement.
{"formula": "Zr4Cu3As8", "space_group": "P-4m2", "property": "optical response and colour of a metal", "method": {"name": "r²SCAN", "program": "dft", "known_error": "In our tests on 21 metals, its reflectance near 633 nm missed the measured one by 4 percentage points in the median, but by 19 to 28 in copper, TiN and AuAl₂, and in an earlier test by 38 in VN."}, "notes": ["The spectrum is that of independent particles, without local fields or spin–orbit coupling. The free electrons' damping isn't calculated, but taken as 0.1 eV. The transitions between bands are smeared by 0.1 eV, and their lifetimes, which would smooth peaks and dips, are left out.", "A reflectance is a flat surface's at normal incidence, and the colour is that of its mirror reflection in daylight. They and ε are means over polarisations. The film is free-standing and has that mean ε, and the sunlight is AM1.5G. The sphere is far smaller than the wavelength, and a value for a range is a mean over photon energy. The dip is the lowest clear local minimum from 390 to 750 nm, and its place is only rough.", "r²SCAN puts the filled d bands of Cu too high, so any transitions from them begin too low, in a true metal by some tenths of an eV.", "The lowest plasmon is taken as the first energy at which ε₁ rises through zero with an ε₂ under 2, or under 5 if that zero is sharp. The strongest peak of energy loss can lie far higher. Over 8 eV ε₁ often grazes zero, so the plasmon can be many eV wide, and another zero could have counted. Its energy hasn't been tested against measurement."], "values": {"unscreened_plasma_energy_of_free_electrons_eV": 4.3, "least_unscreened_plasma_energy_over_polarisations_eV": 1.67, "polarisation_of_plasmon_and_onset": "across c", "lowest_plasmon_eV": 18.29, "interband_onset_eV": null, "reflectance_percent": {"450 nm": 48, "550 nm": 54, "633 nm": 57, "650 nm": 57}, "permittivity_at_633_nm": {"ε1": 0.92, "ε2": 22}, "dip_in_reflectance": {"wavelength_nm": 440, "reflectance_percent": 48}, "interband_ε2": {"0.5 eV": 31, "0.75 eV": 25, "1 eV": 27, "1.25 eV": 31, "1.5 eV": 28, "2 eV": 21, "3 eV": 17, "5 eV": 10}, "colour_CIELAB": {"L*": 78, "a*": 0, "b*": 6, "C*": 6}, "sunlight_absorbed_by_an_opaque_piece_percent": 43, "daylight_through_a_10_nm_film_percent": 22, "width_of_hyperbolic_range_eV": 0.0, "absorption_of_a_small_sphere_in_water_um2_per_um3": {"400 to 700 nm": 13, "700 to 1350 nm": 4.0}, "mean_interband_ε2_from_800_to_2500_nm": 28}, "structure": {"cell": {"a": 3.77, "c": 18.681}, "sites": [["Zr", "2g", 0, 0.5, 0.1426], ["Zr", "2g", 0, 0.5, 0.6307], ["Cu", "1a", 0, 0, 0], ["Cu", "1b", 0.5, 0.5, 0], ["Cu", "1c", 0.5, 0.5, 0.5], ["As", "2e", 0, 0, 0.2555], ["As", "2f", 0.5, 0.5, 0.2549], ["As", "2g", 0, 0.5, 0.4211], ["As", "2g", 0, 0.5, 0.9112]], "relaxed_in": "r²SCAN", "starting_structure": "a calculated one, made by putting other elements into a structure from the Materials Project or the Crystallography Open Database and relaxing it with the learned potential PET-OMat"}, "ground_state": {"method": "r²SCAN", "program": "dft", "energy_above_hull_meV_per_atom": 32, "magnetic_order": "none"}, "notes_on_the_results": {"notes": ["The free electrons' plasma energy is 4.30 eV (5.1 across c and 1.7 along c). The plasmon is given for light polarised across c, where the crystal conducts best. That polarisation's ε₁ first rises through zero at 0.98 eV, but with an ε₂ of 32 that is too damped to count as a plasmon. The lowest zero that is sharp, or has little loss, is the plasmon at 18.29 eV.", "Up to 8 eV, the mean ε₂ of the transitions between bands has a local peak of 31 at 1.2 eV. For light polarised across c, the ε₂ of the transitions between bands is already over 1 at 0.3 eV, the lowest energy that is looked at, so no onset is given. A clear window, in which it stays under 1 just above the plasmon, is looked for only where the plasmon lies under 5 eV.", "At 633 nm, by axis, ε is −4.4 + 21i across c and 12 + 24i along c. Depending on the polarisation, it reflects 59% across c and 52% along c, a contrast of 7 points.", "The absorption of a small sphere of it in water has no strong, clear peak between 0.5 and 5 eV, but rises to 50 μm² per μm³ by 5 eV. The sphere's plasmon needs ε₁ near −3.5 and a small ε₂.", "From 1.27 eV to 2.50 eV, ε₁ is negative for one polarisation and positive for another, and that is the widest of several such stretches. But to count as hyperbolic it has to be larger in size than ε₂ in both, and no such range is 0.05 eV wide. Within that stretch it comes nearest at 1.92 eV, where ε is −4.9 + 22i across c and 12 + 24i along c."]}, "run_times": {"this_property": ["r²SCAN single point with independent-particle optics (15 atoms, 256 k-points, 128-point k-mesh for the optics, 213 bands, k·p interpolation between the k-points): 3.8 min on 4 vCPUs (Intel Xeon)."]}}